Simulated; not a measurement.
{"material": "HfO2 with Mg on 3.12% of the cation sites and compensating vacancies on 1.56% of the O sites, as a (001) film at +2% biaxial strain", "wanted": "its permittivity, stiffness and piezoelectric constants", "series": ["Fluorite oxides with 1 Mg on cation sites and 1 anion vacancy, in a cell of 32 formula units, as a (001) film at +2% strain: the host changes", "HfO2 with 1 X on cation sites and 1 anion vacancy, in a cell of 32 formula units, as a (001) film at +2% strain: the element X changes", "HfO2 with 1 Mg on cation sites and 1 anion vacancy, in a cell of 32 formula units, as a (001) film: the strain changes", "HfO2 with n Mg on cation sites and n anion vacancies, in a cell of 32 formula units, as a (001) film at +2% strain: the number n changes"], "method": "Plane-wave PAW DFT in our DFT code, at 0 K, in a neutral periodic cell of 32 formula units, Hf31MgO63, with a smooth cutoff centred at 570 eV (510 in HSE06). Structures were searched with the learned potential PET-MAD, and relaxed on the forces of r²SCAN+rVV10. The cations are in one fixed quasi-random arrangement. Vacancies and guest anions are on the lowest sites that a search of each stress-free phase found. The search for the tetragonal phase leans against forms in which Hf and Zr lose their eighth bond, so such a form can lie lower. The film is a bulk cell with no surfaces, whose plane is held at this strain from the same composition's stress-free polar phase (positive is tensile). It can stretch and shear out of that plane. The other phases are clamped to that plane, each in the lowest of the orientations that fit it best. One that wasn't found may last in an orientation that fits less well. Values in r²SCAN, PBEsol and LDA are each relaxed again in that functional, on its own lattice. Gaps are between the last filled and the first empty level on four k-points that include Γ, after a search for lower electronic states, and HSE06's are on the r²SCAN+rVV10 structures. Optical permittivities and Born charges are by perturbation theory, on k-points that our DFT code refines. The ions' harmonic response, the stiffness and the Berry phases are by finite differences on the k-point (¼, ¼, ¼).", "definitions": "Permittivities are relative and at fixed strain, stiffnesses are at fixed field, and piezoelectric constants are the proper ones. All are those of one domain, with no part from moving walls, hopping defects or a change of phase. Axes 1, 2 and 3 are x, y and z, which lie along or near each cell's a, b and c. In the polar phase a is the long axis, and c points along the polarisation as counted from the fluorite structure. The tetragonal phase has a cell like the fluorite's, and its fourfold axis is that of its largest shift, which is usually a. d33f is along the normal of the film, with the plane across it clamped. A mean is a third of the trace. Stiffnesses are the slopes of the stress in the strained state, and C13 is that of σ3. The effective polar frequency is that at which one vibration with all the Born charges' strength would give the ions' part of the permittivity. The shifts are means along axis 3, for a field or a strain along it, and linearity is tested only there. Coordinations are Hoppe's effective ones.", "known_errors": ["Mean errors of r²SCAN+rVV10 against measurements at room temperature, with marks that were set beforehand: monoclinic and polar fluorites' static permittivity, 17% on 4 values (mark 25%); bulk yttria-stabilised zirconia's static permittivity, 21% on 4 values (mark 20%) and 44% on 1 change with doping, which misses; doped tetragonal and cubic films' static permittivity, 41% on 6 values (mark 25%), which misses; yttria-stabilised zirconia's optical permittivity, 9% on 1 value (mark 10%).", "For HfO2 and its alloys alone, the sizes were off by these amounts: static permittivity −31 to +145% (8 values).", "For ZrO2 and its alloys alone, the sizes were off by these amounts: static permittivity −11 to +27% (6 values); optical permittivity +9% (1 value).", "Laboratories differ by up to about half on these permittivities. Stiffnesses, piezoelectric constants, strained films and uncompensated vacancies weren't checked against measurements.", "Against denser k-meshes, in one or two doped cells, the semilocal permittivities, stiffnesses and e33 moved by 0.2% at most, and the shears' e by under 2%, but the one k-point splits tetragonal HfO2's two equal principal values by up to 6%.", "In 16 polar cells VASP, along our DFT code's patterns of shifts, differed on average by 2.9% in the ions' part of ε33, 3.7% in e33 and 0.6% in C33.", "In 3 doped hafnias, the standard deviation between two or three quasi-random arrangements was 0 to 2% in the monoclinic phase's mean static permittivity, 1 to 5% in the polar one's, 18 to 39% in the tetragonal one's and 7 to 43% in e33.", "In 5 doped zirconias, the standard deviation between two or three quasi-random arrangements was 0 to 1% in the monoclinic phase's mean static permittivity, 1 to 10% in the polar one's, 2 to 7% in the tetragonal one's and 3 to 32% in e33."], "phases": {"polar orthorhombic (Pca2₁)": {"mean_static_permittivity": {"r²SCAN+rVV10": 22.9, "r²SCAN": 24.0, "PBEsol": 24.5, "LDA": 22.8}, "static_permittivity_normal_to_the_film": {"r²SCAN+rVV10": 23.5, "r²SCAN": 24.8, "PBEsol": 24.7, "LDA": 22.7}, "static_permittivity_11_22_33": {"r²SCAN+rVV10": [19.7, 25.6, 23.5], "r²SCAN": [20.0, 27.2, 24.8], "PBEsol": [21.1, 27.8, 24.7], "LDA": [20.1, 25.7, 22.7]}, "mean_optical_permittivity": {"r²SCAN+rVV10": 4.65, "r²SCAN": 4.61, "PBEsol": 5.04, "LDA": 5.07}, "e33_C_per_m2": {"r²SCAN+rVV10": -1.91, "r²SCAN": -1.95, "PBEsol": -1.87, "LDA": -1.91}, "e31_C_per_m2": {"r²SCAN+rVV10": -2.79, "r²SCAN": -3.39, "PBEsol": -2.76, "LDA": -2.16}, "e32_C_per_m2": {"r²SCAN+rVV10": -1.76, "r²SCAN": -1.91, "PBEsol": -1.74, "LDA": -1.58}, "e15_C_per_m2": {"r²SCAN+rVV10": -0.54, "r²SCAN": -0.66, "PBEsol": -0.55, "LDA": -0.43}, "e24_C_per_m2": {"r²SCAN+rVV10": 0.41, "r²SCAN": 0.35, "PBEsol": 0.45, "LDA": 0.51}, "d33f_pm_per_V": {"r²SCAN+rVV10": -5.3, "r²SCAN": -5.51, "PBEsol": -5.45, "LDA": -5.31}, "C11_C22_C33_GPa": {"r²SCAN+rVV10": [266, 374, 366], "r²SCAN": [215, 366, 364], "PBEsol": [256, 356, 349], "LDA": [315, 379, 362]}, "C23_C13_C12_GPa": {"r²SCAN+rVV10": [109, 73, 79], "r²SCAN": [105, 55, 59], "PBEsol": [107, 74, 78], "LDA": [116, 96, 103]}, "C44_C55_C66_GPa": {"r²SCAN+rVV10": [86, 70, 108], "r²SCAN": [83, 58, 100], "PBEsol": [79, 64, 101], "LDA": [85, 77, 113]}, "gap_eV": {"r²SCAN+rVV10": 4.16, "r²SCAN": 4.28, "PBEsol": 3.76, "LDA": 3.69, "HSE06": 5.35}, "lattice_constants_A": {"r²SCAN+rVV10": [5.327, 5.116, 4.999], "r²SCAN": [5.344, 5.128, 5.017], "PBEsol": [5.325, 5.116, 4.996], "LDA": [5.277, 5.075, 4.946]}, "what_explains_them_in_r²SCAN+rVV10": {"volume_per_cation_site_A3": 34.06, "density_g_per_cm3": 10.003, "by_element": {"Mg": {"coordination": 5.1, "bond_A": 2.094, "bader_charge_e": 1.77, "mean_born_charge_e": 2.25, "shift_against_O_pm_per_MV_per_cm": 1.01, "shift_against_O_pm_per_percent_of_strain": -2.48}, "Hf": {"coordination": 6.6, "bond_A": 2.139, "bader_charge_e": 2.73, "mean_born_charge_e": 5.16, "shift_against_O_pm_per_MV_per_cm": 0.8, "shift_against_O_pm_per_percent_of_strain": -1.27}, "O": {"coordination": 3.4, "bond_A": 2.138, "bader_charge_e": -1.37, "mean_born_charge_e": -2.57}}, "mean_stress_in_the_plane_GPa": 8.4, "anions'_mean_polar_shift_A": 0.252, "vacancies'_and_guest_anions'_sites": [{"what": "anion vacancy", "bonded_sites": ["Hf", "Hf", "Mg"], "nearest_dopant_A": 2.0}], "effective_polar_frequency_per_cm": 286, "ions'_part_of_the_permittivity_33": {"linear": 18.9, "between fields of ±1 MV/cm": 19.0}, "with_the_ions_clamped": {"e33_C_per_m2": 0.54, "C33_GPa": 428}, "ions'_part_of_e33_C_per_m2": {"linear": -2.45, "between strains of ±0.5%": -2.45}}}, "tetragonal (P4₂/nmc)": {"not_found": "It relaxed to a structure nearer to the monoclinic phase. It ended 0.08 Å rms from the pure monoclinic phase, with 0 atoms over 0.7 Å from its sites, and 7% of the way to the polar phase."}, "monoclinic (P2₁/c)": {"orientation": "It has its long axis (when stress-free) in the film's plane and its twofold axis in the film's plane.", "mean_static_permittivity": {"r²SCAN+rVV10": 16.9, "r²SCAN": 17.4, "PBEsol": 17.9, "LDA": 17.1}, "static_permittivity_normal_to_the_film": {"r²SCAN+rVV10": 19.1, "r²SCAN": 19.5, "PBEsol": 20.3, "LDA": 19.4}, "static_permittivity's_principal_values": {"r²SCAN+rVV10": [14.3, 17.3, 19.2], "r²SCAN": [14.7, 17.8, 19.6], "PBEsol": [15.1, 18.2, 20.3], "LDA": [14.4, 17.4, 19.4]}, "mean_optical_permittivity": {"r²SCAN+rVV10": 4.49, "r²SCAN": 4.47, "PBEsol": 4.86, "LDA": 4.89}, "gap_eV": {"r²SCAN+rVV10": 4.44, "r²SCAN": 4.53, "PBEsol": 3.98, "LDA": 3.92, "HSE06": 5.6}, "lattice_constants_A": {"r²SCAN+rVV10": [5.327, 5.116, 5.116], "r²SCAN": [5.344, 5.128, 5.129], "PBEsol": [5.325, 5.116, 5.117], "LDA": [5.277, 5.075, 5.073]}, "what_explains_them_in_r²SCAN+rVV10": {"angles_deg": [89.8, 99.7, 90.0], "volume_per_cation_site_A3": 34.35, "density_g_per_cm3": 9.917, "by_element": {"Mg": {"coordination": 5.8, "bond_A": 2.115, "bader_charge_e": 1.77, "mean_born_charge_e": 2.26, "shift_against_O_pm_per_MV_per_cm": 0.45}, "Hf": {"coordination": 6.6, "bond_A": 2.121, "bader_charge_e": 2.72, "mean_born_charge_e": 5.1, "shift_against_O_pm_per_MV_per_cm": 0.56}, "O": {"coordination": 3.4, "bond_A": 2.123, "bader_charge_e": -1.37, "mean_born_charge_e": -2.55}}, "mean_stress_in_the_plane_GPa": -0.1, "vacancies'_and_guest_anions'_sites": [{"what": "anion vacancy", "bonded_sites": ["Hf", "Hf", "Mg"], "nearest_dopant_A": 2.1}], "effective_polar_frequency_per_cm": 345, "ions'_part_of_the_permittivity_33": {"linear": 14.5, "between fields of ±1 MV/cm": 14.5}}}}, "changes": {"from": "HfO2 with Mg on 3.12% of the cation sites and compensating vacancies on 1.56% of the O sites, as a (001) film at 0% biaxial strain", "the polar phase's static permittivity normal to the film": {"r²SCAN+rVV10": 1.9, "r²SCAN": 2.5, "PBEsol": 2.2, "LDA": 1.4, "methods_agree_on_the_sign": "yes"}, "the polar phase's e33, in C/m²": {"r²SCAN+rVV10": -0.66, "r²SCAN": -0.8, "PBEsol": -0.67, "LDA": -0.58, "methods_agree_on_the_sign": "yes"}, "the polar phase's d33 with its plane clamped, in pm/V": {"r²SCAN+rVV10": -2.2, "r²SCAN": -2.64, "PBEsol": -2.34, "LDA": -1.99, "methods_agree_on_the_sign": "yes"}}, "r²SCAN+rVV10_structure_of_the_polar_phase": {"cell_A": [[10.654, 0.0, 0.0], [0.0, 10.231, 0.0], [0.015, 0.01, 9.999]], "fractional_positions": {"Mg": "0.9650 0.9719 0.9811", "Hf": "0.9842 0.9928 0.5014; 0.0144 0.7604 0.7534; 0.0150 0.7600 0.2481; 0.9834 0.4904 0.9968; 0.9825 0.4976 0.5052; 0.0148 0.2555 0.7507; 0.0111 0.2679 0.2690; 0.7677 0.9925 0.7492; 0.7724 0.9928 0.2442; 0.7350 0.7579 0.0020; 0.7343 0.7600 0.4994; 0.7650 0.4911 0.7516; 0.7664 0.4942 0.2492; 0.7371 0.2523 0.0009; 0.7325 0.2560 0.5001; 0.4839 0.9901 0.0013; 0.4827 0.9909 0.5015; 0.5167 0.7580 0.7499; 0.5161 0.7595 0.2523; 0.4897 0.4958 0.9983; 0.4841 0.4927 0.4985; 0.5176 0.2574 0.7492; 0.5181 0.2562 0.2503; 0.2613 0.9895 0.7562; 0.2635 0.9902 0.2532; 0.2318 0.7587 0.0013; 0.2324 0.7580 0.5012; 0.2654 0.4962 0.7478; 0.2665 0.4929 0.2475; 0.2532 0.2630 0.9909; 0.2362 0.2572 0.5009", "O": "0.8574 0.8500 0.8684; 0.8870 0.8573 0.6227; 0.8638 0.8608 0.3748; 0.8811 0.8465 0.1244; 0.9330 0.5886 0.8214; 0.8159 0.5928 0.5732; 0.9318 0.5924 0.3242; 0.8159 0.5863 0.0691; 0.8638 0.3550 0.8771; 0.8867 0.3585 0.6270; 0.8635 0.3589 0.3784; 0.8948 0.3556 0.1281; 0.9300 0.0913 0.8125; 0.8156 0.0905 0.5681; 0.9354 0.0937 0.3220; 0.8304 0.0951 0.0734; 0.6107 0.8918 0.8770; 0.6363 0.8916 0.6262; 0.6121 0.8915 0.3772; 0.6364 0.8941 0.1262; 0.6800 0.6552 0.8231; 0.5666 0.6588 0.5702; 0.6827 0.6582 0.3213; 0.5676 0.6591 0.0746; 0.6147 0.3912 0.8751; 0.6371 0.3916 0.6252; 0.6129 0.3918 0.3753; 0.6427 0.3888 0.1255; 0.6805 0.1564 0.8230; 0.5670 0.1571 0.5723; 0.6842 0.1581 0.3203; 0.5681 0.1555 0.0728; 0.3623 0.8585 0.8782; 0.3850 0.8584 0.6286; 0.3629 0.8569 0.3780; 0.3884 0.8586 0.1275; 0.4325 0.5935 0.8216; 0.3177 0.5922 0.5711; 0.4314 0.5903 0.3194; 0.3158 0.5867 0.0690; 0.3691 0.3619 0.8699; 0.3882 0.3574 0.6225; 0.3615 0.3575 0.3719; 0.3950 0.3589 0.1212; 0.4268 0.0971 0.8286; 0.3156 0.0923 0.5767; 0.4313 0.0922 0.3244; 0.3078 0.0927 0.0754; 0.1125 0.8874 0.8795; 0.1351 0.8937 0.6280; 0.1124 0.8910 0.3791; 0.1416 0.8840 0.1329; 0.1812 0.6576 0.8220; 0.0679 0.6593 0.5749; 0.1836 0.6564 0.3241; 0.0703 0.6475 0.0772; 0.1176 0.3918 0.8790; 0.1388 0.3912 0.6273; 0.1127 0.3981 0.3793; 0.1404 0.3570 0.1286; 0.1766 0.1552 0.8341; 0.0670 0.1611 0.5706; 0.1774 0.1570 0.3218"}}, "run_times": ["one phase's search with PET-MAD, and its r²SCAN+rVV10 relaxations in our DFT code, 3 runs (95 atoms): 520 to 894 s each on 4 vCPUs (AMD EPYC).", "one phase's search with PET-MAD, and its r²SCAN+rVV10 relaxations in our DFT code, 3 runs (95 atoms): 533 to 1,106 s each on 8 vCPUs (AMD EPYC).", "one phase's r²SCAN+rVV10 relaxations in our DFT code as a clamped film, with starts and steps from PET-MAD, 3 runs (95 atoms): 166 to 345 s each on 8 vCPUs (AMD EPYC, Intel Xeon).", "r²SCAN+rVV10 relaxations and responses to fields and strains, for 2 phases, in our DFT code (95 atoms): 3,462 s on 16 vCPUs (Intel Xeon).", "the phases relaxed again in r²SCAN, in our DFT code, with steps from PET-MAD (95 atoms): 214 s on 8 vCPUs (AMD EPYC).", "r²SCAN relaxations and responses to fields and strains, for 2 phases, in our DFT code (95 atoms): 3,735 s on 16 vCPUs (Intel Xeon).", "the phases relaxed again in PBEsol, in our DFT code, with steps from PET-MAD (95 atoms): 127 s on 8 vCPUs (Intel Xeon).", "PBEsol relaxations and responses to fields and strains, for 2 phases, in our DFT code (95 atoms): 1,032 s on 16 vCPUs (AMD EPYC).", "the phases relaxed again in LDA, in our DFT code, with steps from PET-MAD (95 atoms): 378 s on 8 vCPUs (Intel Xeon).", "LDA relaxations and responses to fields and strains, for 2 phases, in our DFT code (95 atoms): 1,192 s on 16 vCPUs (AMD EPYC).", "HSE06 single points in our DFT code, with a search for lower electronic states (95 atoms): 1,416 s on 16 vCPUs (AMD EPYC 9755)."]}